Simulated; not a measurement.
{"title": "The residual resistivity of Mo (bcc) with Ar on sites of Mo, 3.0 for each 100 of all its sites", "composition, at.%": {"Mo": 97.0, "Ar": 3.0}, "the perfect crystal": "Mo (bcc), Im-3m (229)", "series": ["The residual resistivity of Mo (bcc) with Ar on sites of Mo", "The residual resistivity of Mo (bcc) with defects, about 3 for each 100 of all the crystal's sites", "The residual resistivity of metals with Ar on sites of the host, about 3 for each 100 of all the crystal's sites"], "method": "The Kubo–Greenwood formula, summed by our own script on the levels and velocities of plane-wave PAW DFT in VASP 6.6.1, in r²SCAN, PBEsol and LDA, all on structures that PBEsol relaxed at 400 eV on 2×2×2 k-points. Each method has one self-consistent run on each cell, on 8 other inequivalent k-points, at 400 eV, with a Gaussian smearing of 0.1 eV and the PBE PAW datasets Ar and Mo. The runs have no spin, and no moments were tried. A periodic cell conducts perfectly by itself, so each one's conductivity, as a mean over directions, was summed with an added scattering rate η of 0.1 to 0.5 eV (a Lorentzian's half width), and fitted to 1/(ρ + aη) + cη. The result is the cells' mean ρ, and the extrapolation is our own. The atoms are at rest, so it leaves out phonons, as well as grain boundaries, surfaces, spin–orbit coupling and localisation beyond the cell.", "structures found by": "Three supercells of different shapes each had 200 Mo sites. In each, 6 random Mo atoms were replaced by Ar. Each cell was shaken and relaxed on the learned potential PET-MAD, and PBEsol then relaxed its atoms and its cell. The disorder is frozen in, and wasn't annealed. We didn't calculate whether the crystal would hold so much, or would hold it in this form, so a real film may instead have other defects, clusters or a second phase.", "our tests": "We compared about 680 of our results with about 3 defects for each 100 sites, in PBEsol, with the dilute limit by another method and program, which they needn't match exactly. In hosts with ample carriers, about 530 defects with no spin gave a median of 0.99 times that limit, with four fifths between 0.78 and 1.22 times, and all between 0.3 and 2.5. Another 70 weak scatterers, whose limit is under 5 µΩ·cm, gave 0.8 to 2.3 times, and 34 that were run with spin 0.2 to 1.9. In semimetals and other hosts with few carriers, 46 gave 0.1 to 3.3 times. That leaves out the cases that we call unresolved and ten whose guests lay in another place, and no larger amount was compared. The functionals share these errors, so their spread is no bound on them.", "lab check": "This method narrowly passed its lab check on crystals. r²SCAN (or PBEsol, for three with moments) was off by a factor of 1.32 on average, where our limit for passing is 1.35, against the measured residual resistivities of 21 crystals with 2 to 26% of vacancies or solutes. It gave 0.6 to 1.3 times the measured value, but 3.5 times for one nitride whose perfect crystal is unstable. It put in the right order all ten pairs that differ only in amount, and whose measured values differ by over 20%. None had interstitials or exchanged atoms, and none was of NiAl, TiN, Ru, Mo, Rh or Ir.", "results": {"r²SCAN": {"the residual resistivity, in µΩ·cm": 27.3, "the same from each cell alone, µΩ·cm": [28.3, 26.1, 27.5], "the same from η of 0.2 to 0.6 eV, µΩ·cm": 28.9, "the same for the perfect crystal, which should give zero, µΩ·cm": 0.1, "states at the Fermi level, per eV and atom": 0.56, "the perfect crystal's states there": 0.52}, "PBEsol": {"the residual resistivity, in µΩ·cm": 25.7, "the same from each cell alone, µΩ·cm": [27.5, 24.0, 25.5], "the same from η of 0.2 to 0.6 eV, µΩ·cm": 27.3, "the same for the perfect crystal, which should give zero, µΩ·cm": 0.1, "states at the Fermi level, per eV and atom": 0.59, "the perfect crystal's states there": 0.57}, "LDA": {"the residual resistivity, in µΩ·cm": 25.0, "the same from each cell alone, µΩ·cm": [26.8, 23.3, 24.9], "the same from η of 0.2 to 0.6 eV, µΩ·cm": 26.5, "the same for the perfect crystal, which should give zero, µΩ·cm": 0.1, "states at the Fermi level, per eV and atom": 0.6, "the perfect crystal's states there": 0.57}}, "the methods' range, as % of their mean": 9, "the resistivity over the number of defects for each 100 of all the sites, µΩ·cm": {"r²SCAN": 9.1, "PBEsol": 8.6, "LDA": 8.3}, "each element's rough share of the states at the Fermi level within the atoms' spheres, in r²SCAN, %": {"Mo": 99, "Ar": 1}, "the relaxed cells, in PBEsol": {"density, g/cm³": 10.2, "the perfect crystal's density, g/cm³": 10.5, "swelling over the perfect crystal with as many sites, % by volume (unsure by 0.5 points or more)": 0.5, "the largest principal strain of any cell against the perfect crystal, at equal volumes, % (unsure by up to 2 points)": 0.1, "rms move of the atoms from their sites, Å": 0.04, "shortest and typical distance from an atom of the first element to the nearest of the second, Å": {"Ar–Ar": [2.57, 5.27], "Ar–Mo": [2.53, 2.68], "Mo–Mo": [2.56, 2.67]}}, "the first cell": {"vectors, Å": [[-3.119, -6.252, -12.511], [3.132, -12.501, 6.251], [-14.081, -1.554, 4.698]], "atoms, Å": [["Ar", -7.81, -10.9, -4.7], ["Ar", -9.38, -15.63, 0.03], ["Ar", -4.71, -10.94, 1.56], ["Ar", -12.45, -6.2, 3.14], ["Ar", -9.38, -3.11, 3.13], ["Ar", -7.87, -1.66, 1.62], ["Mo", -9.41, -18.64, -3.1], ["Mo", -7.8, -17.16, -4.71], ["Mo", -6.24, -15.62, -6.26], ["Mo", -6.23, -18.71, -3.11], ["Mo", -4.67, -17.18, -4.7], ["Mo", -3.12, -15.63, -6.26], ["Mo", -1.57, -14.06, -7.82], ["Mo", -1.55, -17.19, -4.69], ["Mo", -14.07, -14.06, -4.67], ["Mo", -12.52, -12.5, -6.23], ["Mo", -14.08, -17.18, -1.57], ["Mo", -12.51, -15.62, -3.13], ["Mo", -10.95, -14.05, -4.71], ["Mo", -9.4, -12.51, -6.29], ["Mo", -7.8, -10.92, -7.89], ["Mo", -6.21, -9.38, -9.39], ["Mo", -4.66, -7.83, -10.95], ["Mo", -12.5, -18.76, 0.0], ["Mo", -10.96, -17.19, -1.59], ["Mo", -9.38, -15.61, -3.17], ["Mo", -7.8, -14.09, -4.69], ["Mo", -6.22, -12.52, -6.27], ["Mo", -4.68, -10.95, -7.82], ["Mo", -3.12, -9.37, -9.37], ["Mo", -7.79, -17.19, -1.59], ["Mo", -6.24, -15.62, -3.14], ["Mo", -4.68, -14.06, -4.71], ["Mo", -3.1, -12.5, -6.26], ["Mo", -1.55, -10.94, -7.82], ["Mo", -4.68, -17.2, -1.59], ["Mo", -3.12, -15.62, -3.14], ["Mo", -1.56, -14.06, -4.69], ["Mo", 0.0, -15.63, -3.13], ["Mo", -15.64, -9.37, -6.24], ["Mo", -14.1, -7.79, -7.78], ["Mo", -14.08, -10.93, -4.66], ["Mo", -12.53, -9.39, -6.2], ["Mo", -10.89, -7.81, -7.7], ["Mo", -14.08, -14.06, -1.56], ["Mo", -12.5, -12.51, -3.1], ["Mo", -10.99, -10.94, -4.66], ["Mo", -9.4, -9.36, -6.25], ["Mo", -7.79, -7.81, -7.82], ["Mo", -6.24, -6.25, -9.38], ["Mo", -12.57, -15.63, 0.01], ["Mo", -10.95, -14.03, -1.6], ["Mo", -9.39, -12.51, -3.11], ["Mo", -6.22, -9.35, -6.28], ["Mo", -4.69, -7.82, -7.81], ["Mo", -3.11, -6.25, -9.39], ["Mo", -10.96, -17.2, 1.58], ["Mo", -7.78, -14.03, -1.57], ["Mo", -6.24, -12.53, -3.11], ["Mo", -4.63, -10.93, -4.7], ["Mo", -3.11, -9.38, -6.26], ["Mo", -1.57, -7.8, -7.8], ["Mo", -7.8, -17.2, 1.59], ["Mo", -6.2, -15.64, -0.02], ["Mo", -4.68, -14.06, -1.59], ["Mo", -3.11, -12.5, -3.14], ["Mo", -1.55, -10.93, -4.7], ["Mo", -3.1, -15.64, -0.01], ["Mo", -1.57, -14.06, -1.56], ["Mo", -0.01, -12.5, -3.13], ["Mo", 0.02, -15.63, 0.0], ["Mo", -14.07, -7.81, -4.67], ["Mo", -12.52, -6.3, -6.23], ["Mo", -14.07, -10.93, -1.55], ["Mo", -12.52, -9.38, -3.11], ["Mo", -10.93, -7.82, -4.65], ["Mo", -9.39, -6.25, -6.26], ["Mo", -12.51, -12.49, 0.0], ["Mo", -10.95, -10.92, -1.55], ["Mo", -9.39, -9.34, -3.09], ["Mo", -7.8, -7.75, -4.68], ["Mo", -6.25, -6.24, -6.26], ["Mo", -4.68, -4.69, -7.82], ["Mo", -12.52, -15.62, 3.14], ["Mo", -10.97, -14.04, 1.58], ["Mo", -9.4, -12.45, 0.01], ["Mo", -7.81, -10.93, -1.52], ["Mo", -6.23, -9.36, -3.13], ["Mo", -4.67, -7.8, -4.7], ["Mo", -3.12, -6.25, -6.25], ["Mo", -9.38, -15.62, 3.18], ["Mo", -7.8, -14.04, 1.58], ["Mo", -6.27, -12.52, 0.0], ["Mo", -4.69, -10.94, -1.61], ["Mo", -3.11, -9.37, -3.13], ["Mo", -1.54, -7.8, -4.67], ["Mo", -6.26, -15.63, 3.11], ["Mo", -4.68, -14.11, 1.54], ["Mo", -3.11, -12.52, -0.03], ["Mo", -1.55, -10.94, -1.56], ["Mo", 0.0, -9.39, -3.13], ["Mo", -1.55, -14.07, 1.55], ["Mo", 0.01, -12.5, -0.01], ["Mo", 1.57, -14.08, 1.57], ["Mo", -15.64, -6.23, -3.14], ["Mo", -14.07, -7.81, -1.57], ["Mo", -12.52, -6.25, -3.12], ["Mo", -12.51, -9.36, 0.01], ["Mo", -10.93, -7.81, -1.57], ["Mo", -9.39, -6.22, -3.14], ["Mo", -7.8, -4.68, -4.7], ["Mo", -12.5, -12.51, 3.12], ["Mo", -10.96, -10.94, 1.57], ["Mo", -9.41, -9.36, 0.02], ["Mo", -7.8, -7.82, -1.55], ["Mo", -6.25, -6.24, -3.12], ["Mo", -4.68, -4.69, -4.69], ["Mo", -10.94, -14.06, 4.71], ["Mo", -9.4, -12.5, 3.15], ["Mo", -7.88, -10.93, 1.59], ["Mo", -6.28, -9.34, -0.01], ["Mo", -4.69, -7.82, -1.59], ["Mo", -3.14, -6.26, -3.13], ["Mo", -1.56, -4.69, -4.7], ["Mo", -9.41, -15.62, 6.26], ["Mo", -7.8, -14.04, 4.67], ["Mo", -6.29, -12.53, 3.11], ["Mo", -3.11, -9.35, -0.02], ["Mo", -1.58, -7.83, -1.55], ["Mo", -4.67, -14.04, 4.63], ["Mo", -3.11, -12.52, 3.12], ["Mo", -1.51, -10.93, 1.57], ["Mo", 0.01, -9.38, 0.0], ["Mo", -1.57, -14.05, 4.66], ["Mo", 0.0, -12.51, 3.13], ["Mo", -12.51, -12.5, 6.25], ["Mo", -14.08, -4.68, -1.56], ["Mo", -14.09, -7.82, 1.55], ["Mo", -12.51, -6.24, -0.03], ["Mo", -10.93, -4.67, -1.56], ["Mo", -12.53, -9.42, 3.14], ["Mo", -10.93, -7.84, 1.54], ["Mo", -9.38, -6.27, -0.01], ["Mo", -7.82, -4.69, -1.58], ["Mo", -6.25, -3.14, -3.15], ["Mo", -10.95, -10.94, 4.69], ["Mo", -9.41, -9.37, 3.13], ["Mo", -7.8, -7.83, 1.57], ["Mo", -6.27, -6.24, 0.0], ["Mo", -4.71, -4.67, -1.56], ["Mo", -3.14, -3.12, -3.13], ["Mo", -10.98, -14.04, 7.81], ["Mo", -9.39, -12.49, 6.28], ["Mo", -7.81, -10.94, 4.71], ["Mo", -6.27, -9.37, 3.16], ["Mo", -4.67, -7.76, 1.55], ["Mo", -3.14, -6.24, 0.0], ["Mo", -1.61, -4.7, -1.57], ["Mo", -7.92, -14.01, 7.78], ["Mo", -6.28, -12.47, 6.23], ["Mo", -4.68, -10.93, 4.73], ["Mo", -3.11, -9.36, 3.15], ["Mo", -1.54, -7.8, 1.55], ["Mo", -0.01, -6.27, 0.03], ["Mo", -3.09, -12.47, 6.24], ["Mo", -1.57, -10.94, 4.7], ["Mo", 0.02, -9.37, 3.12], ["Mo", 0.02, -12.5, 6.24], ["Mo", 1.56, -10.93, 4.69], ["Mo", -14.12, -4.66, 1.54], ["Mo", -10.97, -4.7, 1.52], ["Mo", -9.42, -3.16, -0.09], ["Mo", -12.51, -9.36, 6.26], ["Mo", -10.91, -7.84, 4.73], ["Mo", -9.32, -6.31, 3.14], ["Mo", -7.78, -4.78, 1.52], ["Mo", -6.23, -3.14, -0.05], ["Mo", -10.95, -10.92, 7.82], ["Mo", -9.4, -9.37, 6.25], ["Mo", -7.78, -7.83, 4.7], ["Mo", -6.25, -6.25, 3.12], ["Mo", -4.67, -4.68, 1.55], ["Mo", -3.12, -3.12, 0.0], ["Mo", -1.58, -1.56, -1.56], ["Mo", -9.39, -12.47, 9.41], ["Mo", -7.82, -10.92, 7.81], ["Mo", -6.26, -9.36, 6.26], ["Mo", -4.68, -7.8, 4.68], ["Mo", -3.12, -6.24, 3.11], ["Mo", -1.55, -4.69, 1.56], ["Mo", -0.03, -3.1, 0.02], ["Mo", -1.58, -7.82, 4.68], ["Mo", -0.01, -6.25, 3.14], ["Mo", -12.59, -3.05, 3.15], ["Mo", -12.51, -6.24, 6.31], ["Mo", -10.96, -4.69, 4.76], ["Mo", -7.79, -4.72, 4.74], ["Mo", -6.15, -3.14, 3.14], ["Mo", -4.63, -1.55, 1.54], ["Mo", 0.0, -18.73, -6.25]]}, "run_times": ["relaxations with the learned potential PET-MAD, and not DFT, 4 runs (200 atoms): 22 to 41 s each on 4 vCPUs (AMD EPYC).", "PBEsol relaxation, in VASP, 8 runs (200 atoms): 455 to 4,571 s each on 32 vCPUs (AMD EPYC).", "r²SCAN single point with optical matrix elements, in VASP, 6 runs (200 atoms): 2,181 to 5,074 s each on 32 vCPUs (AMD EPYC, Intel Xeon).", "PBEsol single point with optical matrix elements, in VASP, 6 runs (200 atoms): 1,168 to 5,014 s each on 32 vCPUs (AMD EPYC).", "LDA single point with optical matrix elements, in VASP, 6 runs (200 atoms): 1,130 to 2,623 s each on 32 vCPUs (AMD EPYC, Intel Xeon)."]}